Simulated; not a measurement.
{"what": "the Ga 2p, Si 2p and N 1s XPS lines at a defect", "defect": "a dangling bond on Ga, backed by three N", "place": "0.6 Å into the GaN from interface 1, the Ga face, (0001), of GaN under Si₃N₄", "stack": "Si₃N₄ on the polar faces of GaN", "series": ["XPS lines: the dangling bonds of one stack, in a stack of Si₃N₄ on the polar faces of GaN", "XPS lines: the dangling bond left at site 160 in a stack of Si₃N₄ on the polar faces of Al₀.₂₅Ga₀.₇₅N, and in stacks of the same bonding, by the channel's share of Al"], "model": "The clean cell has 292 atoms and is 11.5 × 11.5 Å in the plane. It repeats 12 Å of GaN and 11 Å of amorphous Si₃N₄, with no vacuum. In the plane the GaN has r²SCAN's lattice constant (a = 3.184 Å). The film is one small network of about 3.0 g/cm³, which stands in for the glass. 10% of its atoms are H, which its band edges and permittivity leave out. Interface 1 has 13 Ga–N bonds to the film. Interface 2 has seven N–Si bonds to the film, with three threefold N atoms left unbonded to it. Both faces' bonding was chosen by counting electrons, to fill every bond and to offset the crystal's polarisation. In r²SCAN the highest filled level, which lies mostly on N in the film, is 0.4 eV over the channel's valence edge. The cell has one twofold N atom, five fourfold N atoms and one fivefold Si atom. The cell is one of 48 networks that were annealed by switching bonds under a model of springs, with 21 H atoms on chosen sorts of site. The learned potential PET-MAD relaxed the lowest, and r²SCAN chose among eight for a low energy, a clean gap, a small field in the channel and a usual density. The cell was aged until 47 anneals and pushes with PET-MAD proposed nothing that r²SCAN put 0.01 eV lower. r²SCAN then relaxed its atoms and its period. A real interface has many local structures, and this is only one.", "method": "XPS binding energies by ΔSCF in VASP 6.6.1, with plane waves to 420 eV and PAW potentials, in the screened hybrid HSE06, the meta-GGA r²SCAN and the GGA PBEsol, each self-consistent. A binding energy is the total energy with one core electron taken from one atom, less the ground state's, with the atoms held. The valence electrons relax about the hole. The hole is spherical and has no spin, and the other core electrons are frozen, so there are no multiplets, spin–orbit splittings, satellites or widths. The structures were relaxed beforehand in our DFT code's HSE06. The runs have the one k-point (¼, ¼, ¼). The electron leaves the cell, and the hole's periodic images are removed by this study's own solution of Komsa and Pasquarello's model, with the layers' calculated optical permittivities. That leaves a lone hole at its nearest interface, with the thick layer on each side going on for ever, and with any layer of under 8.5 Å between them as it is. No layer has free carriers. The defect has the lowest form that a search found near its site, from starts that were built by rule or proposed by learned potentials. It's named as it was built, and its bonds show what it became. Only a few of the added and near atoms have a hole. Most near ones were picked for a bond to an added atom or for the largest change of their potential in our DFT code, so they aren't typical. Each charge has the spin that a search for lower electronic states found in our DFT code, and keeps it with the hole. Of the charges that stayed at the defect, those given are up to three that HSE06 has lowest as the Fermi level crosses the gap of GaN, with the one at its top, and the neutral one of a bare O vacancy. None under −4 was tried, and those over +4 only for some impurities and added protons. The defect's own images are removed by that model too, with static permittivities, and its cell is lined up with the clean stack at the far atoms. The PAW files are Ga_d, H, N and Si_GW. VASP's warning from BRMIX comes once, as a charged cell's run starts from neutral atoms' densities, and is harmless there. Where mixing didn't settle, a run went on by direct minimisation, and any error from FEXCP is that first try's.", "known_errors": "Against measurements, this study's HSE06 values (r²SCAN's at metals) were off on average by 0.32 eV (28.4%) in 55 shifts of atoms at interfaces or defects (with the right sign in 50 of the 51 of 0.3 eV or more), 0.33 eV (12.1%) in 16 shifts between layers (with the right sign in 16 of the 16 of 0.3 eV or more) and 0.42 eV (42% of a typical shift of 1 eV) in 38 lines counted from another element's or from a metal's Fermi level. Our marks are 25% with nine right signs in ten for each of the first two groups, and 0.5 eV for the third. By those, the first misses. Without GeO₂'s values, whose miss led us to change Ge's PAW file, the first group was 0.29 eV (26.6%) off, and the first misses. 49 more measured values have no calculated one. A measured peak's assignment to a bonding is itself often inferred, and some were measured on another shell, as Ga's and Ge's 3d. Of the shifts in the first two groups, Ga's 6 were 0.39 eV (55%) off, too small; Si's 36 were 0.20 eV (10.8%) off. As a test of the frozen core, HSE06's shifts between gas molecules were set against all-electron ΔSCF in PySCF: Ga 2p was, on average over 2 shifts, 0.08 eV (5%) too large; Si 2p was, on average over 5 shifts, 0.26 eV (12%) too large; N 1s was, on average over 5 shifts, 0.07 eV (2%) off. In r²SCAN, a cell of twice the area moved six shifts in three clean stacks by up to 0.04 eV (4% of a shift of 1 eV), and a 4 × 4 mesh of k-points by up to 0.01. A shift between two layers includes this model's interface dipole. Its error can only be judged from the band offsets, which have the functional's own error too. In our DFT code's HSE06 its barrier for holes from amorphous Si₃N₄ into GaN, at its (0001) face, is 0.10 eV (23%) over the median of 4 laboratories' measurements, which span 1.6 eV. In our DFT code's HSE06 its barrier for holes from GaN into amorphous Si₃N₄, at its (000-1) face, is 0.51 eV (11% of the latter layer's calculated gap) under the median of 2 laboratories' measurements. Over this study's defects the size checks average 0.02, 0.03 and 0.07 eV at charges 0, ±1 and ±2 (about 9, 3 and 6% of the initial-state changes), though far-reaching forms have none. At ±3 and ±4, where few have one, the correction for the defect's images averages 0.4 eV (25%). No higher charge has one, so those are the least sure. ", "notes": ["With the defect in charge −1, the defect has rebonded, and left the site at which it was built."], "conventions": "A shift is positive where the binding energy is higher, and counts from a layer's mean line in the clean stack: Ga 2p and N 1s from that of the GaN and Si 2p from that of the amorphous Si₃N₄. A mean line is that of the layer's regular inner atoms, with their mean initial state and the mean screening of up to three of them. A shift's initial-state part is that of the core's Kohn–Sham level in the ground state, and its final-state part is the rest, which comes from how the hole is screened. Each binding energy is calculated as a difference from the same line in a gas, and put on an absolute scale by the measured Si 2p at 107.3 eV in SiH₄ (as given in Ozaki, arXiv:1607.05544, 2016) and N 1s at 405.56 eV in NH₃ (as given in Huang, J. Chem. Theory Comput., 20, 7990, 2024). A shift uses no measured value. The valence edge of GaN is its bulk's, at the layer's middle in the clean stack, in each functional's own bands, and a crystal's includes spin–orbit coupling. Its distance from this cell's last filled level is our DFT code's, with r²SCAN's for PBEsol. A measurement from the Fermi level is higher by that level's height over the edge. An IAO charge is an atom's charge in our DFT code's intrinsic atomic orbitals, in HSE06, without the hole. Atoms keep their numbers in the clean stack. A depth counts from the plane that divides two layers, which an interface's own atoms can lie on either side of. Interface 1 is the Ga face, (0001), of GaN under Si₃N₄. Interface 2 is the N face, (000-1), of GaN under Si₃N₄. Added atoms follow the last. A change is an atom's binding energy with the defect, less its own in the clean stack. Places in Å count from the defect's centre, with z across the layers. A size check is what a cell of twice the area, relaxed again, would add to a line's initial-state part, going by the potential at that atom in our DFT code's HSE06. The values don't include it.", "mean_lines_of_the_clean_stack": [{"line": "Ga 2p", "layer": "GaN", "inner_atoms": 45, "of_which_a_hole_counts_in_the_mean": 1, "shift_eV": "the zero", "Ga 2p binding energy from the valence edge of GaN, less that of gaseous GaCl₃ from the vacuum, eV": {"HSE06": -11.12, "r²SCAN": -10.55, "PBEsol": -10.24}, "standard_deviation_of_their_initial_state_shifts_in_PBEsol_eV": 0.06, "slope_of_the_layer's_initial_state_shifts_along_z_in_PBEsol_eV_per_nm": -0.04, "part of the line that is screening by the other layers, in the continuum model, eV": 0.02}, {"line": "N 1s", "layer": "GaN", "inner_atoms": 45, "of_which_a_hole_counts_in_the_mean": 1, "shift_eV": "the zero", "N 1s binding energy from the valence edge of GaN, eV": {"HSE06": 395.25, "r²SCAN": 395.7, "PBEsol": 396.15}, "standard_deviation_of_their_initial_state_shifts_in_PBEsol_eV": 0.08, "slope_of_the_layer's_initial_state_shifts_along_z_in_PBEsol_eV_per_nm": -0.04, "part of the line that is screening by the other layers, in the continuum model, eV": 0.02}, {"line": "Si 2p", "layer": "amorphous Si₃N₄", "inner_atoms": 28, "of_which_a_hole_counts_in_the_mean": 3, "shift_eV": "the zero", "Si 2p binding energy from the valence edge of GaN, eV": {"HSE06": 100.07, "r²SCAN": 100.55, "PBEsol": 100.65}, "standard_deviation_of_their_initial_state_shifts_in_PBEsol_eV": 0.45, "slope_of_the_layer's_initial_state_shifts_along_z_in_PBEsol_eV_per_nm": 0.22, "part of the line that is screening by the other layers, in the continuum model, eV": -0.03}, {"line": "N 1s", "layer": "amorphous Si₃N₄", "inner_atoms": 38, "of_which_a_hole_counts_in_the_mean": 3, "shift_eV": {"HSE06": 0.13, "r²SCAN": 0.16, "PBEsol": 0.1}, "N 1s binding energy from the valence edge of GaN, eV": {"HSE06": 395.39, "r²SCAN": 395.87, "PBEsol": 396.26}, "standard_deviation_of_their_initial_state_shifts_in_PBEsol_eV": 0.32, "slope_of_the_layer's_initial_state_shifts_along_z_in_PBEsol_eV_per_nm": 0.22, "part of the line that is screening by the other layers, in the continuum model, eV": -0.03}], "the_same_atoms_in_the_clean_stack": [{"atom": "Ga137", "place": "0.6 Å into the GaN from interface 1", "bonds_angstrom": {"H160": 1.611, "N121": 1.946, "N124": 1.965, "N132": 1.968}, "iao_charge": 0.71, "Ga 2p shift, eV": {"HSE06": -0.07, "r²SCAN": -0.05, "PBEsol": -0.06}, "parts_of_PBEsol's_shift_eV": {"initial_state": 0.03, "final_state": -0.09}}, {"atom": "Si201", "place": "2.1 Å into the amorphous Si₃N₄ from interface 1", "bonds_angstrom": {"N272": 1.753, "N278": 1.797, "N241": 1.842, "N157": 1.927}, "iao_charge": 1.39, "Si 2p shift, eV": {"HSE06": 0.62, "r²SCAN": 0.53, "PBEsol": 0.5}, "parts_of_PBEsol's_shift_eV": {"initial_state": 0.76, "final_state": -0.26}}, {"atom": "N157", "place": "1.4 Å into the amorphous Si₃N₄ from interface 1", "bonds_angstrom": {"H158": 1.026, "Si214": 1.892, "Si201": 1.927, "Ga140": 2.103}, "iao_charge": -0.85, "N 1s shift, eV": {"HSE06": 1.67, "r²SCAN": 1.68, "PBEsol": 1.47}, "parts_of_PBEsol's_shift_eV": {"initial_state": 0.95, "final_state": 0.52}}], "with_the_defect": [{"charge": "+1", "net_spin_moment_mu_B": 0, "Fermi levels at which our DFT code's HSE06 has it lowest of the charges that stayed at the defect, in eV over the valence edge of GaN where that layer comes nearest, in a gap of 3.21 eV": [0.0, 2.43], "place": "1.1 Å into the GaN from interface 1", "atoms_with_a_hole": [{"atom": "Ga137", "which": "0.0 Å from the defect's centre", "place": "1.1 Å into the GaN from interface 1", "bonds_angstrom": {"N121": 1.865, "N132": 1.881, "N124": 1.884}, "bond_angles_degrees": [116, 119, 120], "iao_charge": 0.93, "Ga 2p shift, eV": {"HSE06": 1.34, "r²SCAN": 1.24, "PBEsol": 1.17}, "parts_of_PBEsol's_shift_eV": {"initial_state": 1.25, "final_state": -0.08}, "change_eV": {"HSE06": 1.41, "r²SCAN": 1.3, "PBEsol": 1.23}, "parts_of_PBEsol's_change_eV": {"initial_state": 1.22, "final_state": 0.01}, "size_check_eV": 0.01}, {"atom": "Si201", "which": "4.0 Å from the defect's centre", "place": "2.2 Å into the amorphous Si₃N₄ from interface 1", "bonds_angstrom": {"N278": 1.74, "N272": 1.751, "N241": 1.832, "N157": 1.908}, "iao_charge": 1.42, "Si 2p shift, eV": {"HSE06": 0.95, "r²SCAN": 0.87, "PBEsol": 0.82}, "parts_of_PBEsol's_shift_eV": {"initial_state": 1.02, "final_state": -0.2}, "change_eV": {"HSE06": 0.33, "r²SCAN": 0.34, "PBEsol": 0.33}, "parts_of_PBEsol's_change_eV": {"initial_state": 0.25, "final_state": 0.08}, "size_check_eV": 0.02}, {"atom": "N157", "which": "4.0 Å from the defect's centre", "place": "1.4 Å into the amorphous Si₃N₄ from interface 1", "bonds_angstrom": {"H158": 1.028, "Si214": 1.9, "Si201": 1.908, "Ga140": 2.114}, "iao_charge": -0.85, "N 1s shift, eV": {"HSE06": 2.16, "r²SCAN": 2.15, "PBEsol": 1.91}, "parts_of_PBEsol's_shift_eV": {"initial_state": 1.37, "final_state": 0.54}, "change_eV": {"HSE06": 0.49, "r²SCAN": 0.47, "PBEsol": 0.44}, "parts_of_PBEsol's_change_eV": {"initial_state": 0.42, "final_state": 0.02}, "size_check_eV": 0.01}], "near_atoms_angstrom": {"Ga137": [0.0, 0.0, 0.0], "N121": [-1.78, -0.52, -0.18], "N132": [1.3, -1.33, -0.3], "N124": [0.45, 1.82, -0.21], "N92": [-0.01, 0.03, -2.79], "Ga106": [-1.8, -0.5, -2.2], "Ga109": [0.45, 1.85, -2.23], "Ga117": [1.34, -1.29, -2.28], "Ga139": [3.04, -0.75, 0.33], "Ga142": [-2.1, -2.32, 0.61], "Ga140": [2.23, 2.29, 0.38], "Ga136": [-3.12, 0.8, 0.44], "Ga144": [0.91, -3.15, 0.35], "Ga138": [-0.87, 3.14, 0.53], "N272": [2.64, -0.81, 2.17], "N126": [-0.87, -3.56, -0.23], "N122": [-2.62, 2.6, -0.17], "N157": [2.14, 2.21, 2.5], "Si201": [2.26, 0.48, 3.29]}, "PBEsol's initial-state changes of the near atoms' lines, with no hole, eV": {"Ga137 2p": 1.22, "N121 1s": 0.62, "N132 1s": 0.72, "N124 1s": 0.81, "N92 1s": 0.55, "Ga106 2p": 0.47, "Ga109 2p": 0.55, "Ga117 2p": 0.5, "Ga139 2p": 0.42, "Ga142 2p": 0.36, "Ga140 2p": 0.44, "Ga136 2p": 0.37, "Ga144 2p": 0.37, "Ga138 2p": 0.39, "N272 1s": 0.52, "N126 1s": 0.32, "N122 1s": 0.34}}, {"charge": "−1", "net_spin_moment_mu_B": 0, "Fermi levels at which our DFT code's HSE06 has it lowest of the charges that stayed at the defect, in eV over the valence edge of GaN where that layer comes nearest, in a gap of 3.21 eV": [2.44, 3.21], "place": "0.5 Å into the GaN from interface 1", "new_bonds_angstrom": {"Ga137–Si201": 2.52}, "broken_bonds_angstrom": {"Si201–N278": 2.95}, "atoms_with_a_hole": [{"atom": "Ga137", "which": "0.0 Å from the defect's centre", "place": "0.5 Å into the GaN from interface 1", "bonds_angstrom": {"N121": 1.976, "N124": 1.997, "N132": 2.014, "Si201": 2.521}, "iao_charge": 0.56, "Ga 2p shift, eV": {"HSE06": -0.5, "r²SCAN": -0.51, "PBEsol": -0.48}, "parts_of_PBEsol's_shift_eV": {"initial_state": -0.26, "final_state": -0.22}, "change_eV": {"HSE06": -0.43, "r²SCAN": -0.46, "PBEsol": -0.41}, "parts_of_PBEsol's_change_eV": {"initial_state": -0.29, "final_state": -0.12}, "size_check_eV": 0.0}, {"atom": "Si201", "which": "2.5 Å from the defect's centre", "place": "1.7 Å into the amorphous Si₃N₄ from interface 1", "bonds_angstrom": {"N272": 1.729, "N241": 1.858, "N157": 2.095, "Ga137": 2.521}, "iao_charge": 1.03, "Si 2p shift, eV": {"HSE06": -0.85, "r²SCAN": -0.93, "PBEsol": -0.82}, "parts_of_PBEsol's_shift_eV": {"initial_state": -0.22, "final_state": -0.6}, "change_eV": {"HSE06": -1.47, "r²SCAN": -1.46, "PBEsol": -1.31}, "parts_of_PBEsol's_change_eV": {"initial_state": -0.98, "final_state": -0.33}, "size_check_eV": -0.04}, {"atom": "N157", "which": "3.4 Å from the defect's centre", "place": "1.4 Å into the amorphous Si₃N₄ from interface 1", "bonds_angstrom": {"H158": 1.027, "Si214": 1.844, "Ga140": 2.028, "Si201": 2.095}, "iao_charge": -0.86, "N 1s shift, eV": {"HSE06": 0.56, "r²SCAN": 0.61, "PBEsol": 0.47}, "parts_of_PBEsol's_shift_eV": {"initial_state": 0.06, "final_state": 0.41}, "change_eV": {"HSE06": -1.11, "r²SCAN": -1.06, "PBEsol": -0.99}, "parts_of_PBEsol's_change_eV": {"initial_state": -0.88, "final_state": -0.11}, "size_check_eV": -0.01}], "near_atoms_angstrom": {"Ga137": [0.0, 0.0, 0.0], "N121": [-1.77, -0.53, -0.7], "N124": [0.39, 1.78, -0.82], "N132": [1.21, -1.35, -0.87], "Si201": [1.29, 0.14, 2.16], "Ga139": [2.97, -0.8, -0.26], "Ga140": [2.17, 2.24, -0.19], "N272": [2.56, -0.88, 1.57], "Ga142": [-2.15, -2.33, 0.01], "Ga138": [-0.91, 3.08, -0.09], "Ga136": [-3.16, 0.75, -0.15], "Ga106": [-1.79, -0.52, -2.69], "Ga144": [0.86, -3.16, -0.25], "Ga109": [0.39, 1.78, -2.76], "Ga117": [1.25, -1.29, -2.8], "N157": [1.95, 2.1, 1.82], "N92": [-0.06, 0.0, -3.42]}, "PBEsol's initial-state changes of the near atoms' lines, with no hole, eV": {"Ga137 2p": -0.29, "N121 1s": -0.25, "N124 1s": -0.37, "N132 1s": -0.35, "Si201 2p": -0.98, "Ga139 2p": -0.32, "Ga140 2p": -0.44, "N272 1s": -0.48, "Ga142 2p": -0.27, "Ga138 2p": -0.3, "Ga136 2p": -0.29, "Ga106 2p": -0.2, "Ga144 2p": -0.26, "Ga109 2p": -0.25, "Ga117 2p": -0.25, "N157 1s": -0.88, "N92 1s": -0.25}}], "agreement_of_the_functionals_on_the_changes": {"margin": 0.1, "all methods": {"on_each_atom's_sign": {"agree": 6, "disagree": 0}, "on_each_pair's_order": {"agree": 15, "disagree": 0}}, "r²SCAN against HSE06": {"on_each_atom's_sign": {"agree": 6, "disagree": 0}, "on_each_pair's_order": {"agree": 15, "disagree": 0}, "mean_difference": -0.015, "mean_absolute_difference_as_percent_of_the_mean_size": 4.4, "mean_absolute_difference_in_changes_between_atoms_as_percent_of_their_mean_size": 4.8}, "PBEsol against HSE06": {"on_each_atom's_sign": {"agree": 6, "disagree": 0}, "on_each_pair's_order": {"agree": 15, "disagree": 0}, "mean_difference": 0.0117, "mean_absolute_difference_as_percent_of_the_mean_size": 10.1, "mean_absolute_difference_in_changes_between_atoms_as_percent_of_their_mean_size": 11.2}}, "median minutes for one hole on 32 CPUs, with each functional starting from the last one's orbitals": {"PBEsol": 5.6, "r²SCAN": 6.1, "HSE06": 50.5}, "run_times": ["single points of the ground state in VASP, in PBEsol, then r²SCAN, then HSE06, 3 runs (291 to 292 atoms): 5,150 to 8,676 s each on 32 vCPUs (AMD EPYC, Intel Xeon).", "single points with a core hole in VASP, in PBEsol, then r²SCAN, then HSE06, 17 runs (291 to 292 atoms): 1,924 to 5,136 s each on 32 vCPUs (AMD EPYC, Intel Xeon)."]}